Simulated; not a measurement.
{"formula": "GaAlN2", "space_group": "Pmc2_1", "property": "electric field gradients and quadrupole couplings", "method": {"name": "r²SCAN", "program": "dft", "known_error": "In our tests on 74 crystals, 83 quadrupole couplings of various elements lay typically 10% from the measured ones, and within 25% four times in five, though small ones can be far off."}, "notes": ["The gradients are for atoms at rest. Vzz is the tensor's principal value of largest size. A coupling is the size of eQVzz/h, for the isotope's tabulated quadrupole moment Q (Stone, IAEA, INDC(NDS)-0833, 2021). A site's number counts its element's sites in the structure's order.", "The remaining notes are on the crystal's structure and ground state.", "The gap in r²SCAN is typically 20 to 30% too narrow, by our tests."], "caution": "Some of these results are doubtful; see the notes after them.", "structure": {"cell": {"a": 3.145, "b": 5.438, "c": 5.093}, "sites": [["Ga", "2a", 0, 0.1683, 0], ["Al", "2b", 0.5, 0.3342, 0.4995], ["N", "2a", 0, 0.1734, 0.385], ["N", "2b", 0.5, 0.3404, 0.8712]], "relaxed_in": "r²SCAN", "starting_structure": "an ordered model of a disordered alloy, made by putting other elements into a structure from the Materials Project or the Crystallography Open Database and relaxing it with the learned potential PET-OMat"}, "values": {"sites": {"Ga": {"Vzz_1e21_V_per_m2": 1.03, "asymmetry": 0.77, "isotope": "69Ga", "quadrupole_coupling_size_MHz": 4.28, "highest_NQR_line_MHz": 2.34}, "Al": {"Vzz_1e21_V_per_m2": 0.33, "asymmetry": 0.65, "Vzz_axis": "at 60° to its shortest bond (to N)", "isotope": "27Al", "quadrupole_coupling_size_MHz": 1.16, "highest_NQR_line_MHz": 0.325}, "N1": {"Vzz_1e21_V_per_m2": -1.85, "asymmetry": 0.99, "isotope": "14N", "quadrupole_coupling_size_MHz": 0.914, "highest_NQR_line_MHz": 0.912}, "N2": {"Vzz_1e21_V_per_m2": -1.97, "asymmetry": 0.67, "isotope": "14N", "quadrupole_coupling_size_MHz": 0.974, "highest_NQR_line_MHz": 0.894}}}, "ground_state": {"method": "r²SCAN", "program": "dft", "energy_above_hull_meV_per_atom": 3, "magnetic_order": "none"}, "notes_on_the_results": {"notes": ["By Löwdin's projections, Al's p orbital along the axis of Vzz holds 0.44 electrons, and the two across it 0.44 each on average. These counts move charge from anions to cations, so they compare only between sites with like neighbours, and to about 0.03 electron. In our tests an imbalance of under 0.2 electron followed the gradient poorly.", "Where the asymmetry is near 1, Vzz's sign and axis say little."]}, "run_times": {"this_property": ["r²SCAN single point with electric field gradients (8 atoms, 450 k-points): 9 s on 4 vCPUs (AMD EPYC).", "r²SCAN single point (8 atoms, 450 k-points): 9 s on 4 vCPUs (AMD EPYC).", "Together these used 72 vCPU-seconds."]}}